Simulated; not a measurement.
{"formula": "Cs3NaW2O8", "space_group": "P-3m1", "property": "Bader charges", "method": {"name": "r²SCAN, with Bader's analysis of the density", "program": "our DFT code", "known_error": "In our tests on over 100 crystals, our DFT code's and VASP's mean charges of an element differed by 0.01 e in the median, and by about 0.3 e at most, in perchlorates, where our DFT code's match a calculation with all the electrons."}, "notes": ["A Bader charge is not an oxidation state: in a salt it's usually smaller, and in an alloy it also counts how the atoms share the space.", "Our own script averages the atoms' charges, and gives any maximum of the density on a bond between two like atoms of a non-metal or metalloid to those atoms.", "The values leave out spin–orbit coupling.", "The remaining notes are on the crystal's structure and ground state.", "In a wide-gap oxide of Ti, V, Nb, Ta, Mo or W, the gap in r²SCAN is typically 0 to 15% below the measured edge of absorption, by our tests."], "values": {"mean_charges_e": {"Cs": 0.88, "Na": 0.91, "W": 2.86, "O": -1.16}, "mean_basin_volumes_Å3": {"Cs": 34.4, "Na": 9.4, "W": 11.6, "O": 19.2}}, "structure": {"cell": {"a": 6.361, "c": 8.253}, "sites": [["Cs", "1a", 0, 0, 0], ["Cs", "2d", "1/3", "2/3", 0.3302], ["Na", "1b", 0, 0, 0.5], ["W", "2d", "1/3", "2/3", 0.7648], ["O", "2d", "1/3", "2/3", 0.9791], ["O", "6i", 0.1812, 0.8188, 0.6892]], "relaxed_in": "r²SCAN", "starting_structure": "a calculated one from the Alexandria database"}, "ground_state": {"method": "r²SCAN", "program": "our DFT code", "energy_above_hull_meV_per_atom": 7, "magnetic_order": "none"}, "run_times": {"this_property": ["Our DFT code, r²SCAN single point with Bader charges (14 atoms, 144 k-points): 32 s on 4 vCPUs (Intel Xeon)."]}}